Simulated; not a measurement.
{"material": "amorphous SiO₂/largely crystalline HfO₂ with an oxide layer of 50% Al and 50% W", "family": "dipole layers between amorphous silica and largely crystalline hafnia", "design": {"dopant": "Al", "codopant": "W", "share": 50}, "added_cations_1e14_per_cm2": {"Al": 3.63, "W": 3.63}, "method": "Learned potentials made this structure. NEP89 quenched the two films, and PET-MAD relaxed them, and then, with every mass set to 25 u, melted the middle of the stack at 5000 K, held it at 3200 K for 4.5 ps, cooled it to 1400 K in 9 ps and then to 100 K, and relaxed it. r²SCAN at 500 eV (PAW, Γ point, dipole correction) then relaxed it for up to 12 steps, towards 0.12 eV/Å. Atoms tagged 0 stayed where the potentials put them, and those tagged 2 moved as one body. The undoped stacks' and crystalline oxides' values were calculated beforehand in the DFT code, with the same PAW files. A threshold shift is the vacuum step of a blank, which is the same stack with a layer of HfO₂, less this stack's.", "check_against_measurements": "This method missed its check: for six elements, differences between mean shifts were 0.32 V off, where 0.25 was allowed and predicting no change gives 0.44. That supports a large change's direction, and not its size. The other quantities are unchecked. Measured with Al alone, in other stacks: +40 mV for each 10¹⁴/cm² (Suarez-Segovia et al., IEEE Electron Device Letters), and +0.12 V for 0.56 nm of its oxide (Zheng et al., IEEE Transactions on Electron Devices, 2022). No measured shift was compared for W.", "limits": "There is no silicon channel, gate metal or fixed charge, and the layer was put at the interface by hand. The potentials have no explicit long-range electrostatics. PET-MAD's energies favour large dipoles more than r²SCAN's do, so it probably exaggerates differences between layers. The slab's free faces can set its gap. The melt's height is fixed by an assumed volume for each oxide, which the added thickness mostly repeats.", "note": "This is one small glass. Its step scatters from glass to glass by 0.6 to 1.2 V, depending on the layer, so only the mean of many is a prediction. A state's shares are as the DFT code divides it among the atoms, and another division would give other shares.", "zero_of_the_shifts": "The blank only adds HfO₂ to HfO₂, which should shift nothing, yet its vacuum step lies 0.26 ± 0.05 V from that of the stack with no layer, for an unknown cause. So the zero of these shifts is unsure by about that much, and those from the blank were mostly more negative than the measured ones.", "threshold_shift_of_all_cells_V": {"mean": 0.095, "standard_error": 0.073, "cells": 124, "mean_from_the_stack_with_no_layer": 0.362}, "r2SCAN": {"vacuum_step_hafnia_less_silica_eV": -1.866, "slab_gap_eV": 2.894, "highest_filled_state_shares": {"O": 0.96, "Si": 0.03, "Hf": 0.0, "Al": 0.01, "W": 0.0}, "lowest_empty_state_shares": {"O": 0.41, "Si": 0.01, "Hf": 0.03, "Al": 0.0, "W": 0.55}, "threshold_shift_V": 0.891, "largest_force_left_eV_per_angstrom": 0.061, "dopants": {"Al": {"effective_coordination_number": 4.08, "oxygen_bond_angstrom": 1.783, "share_of_its_oxygens_on_Si": 0.47, "share_of_its_oxygens_on_Hf": 0.33}, "W": {"effective_coordination_number": 4.37, "oxygen_bond_angstrom": 1.825, "share_of_its_oxygens_on_Si": 0.11, "share_of_its_oxygens_on_Hf": 0.68}}, "Si_O_Si_bridges": 41, "oxygens_on_one_Si": 14, "O_O_bonds": 0}, "structure_from_the_learned_potentials": {"cell_angstrom": [10.5, 10.5, 30.0], "elements": "O O O O O O Si O Si Si Si O O O O O Si Si Si O O O O O O Si Si Si O O O Si O O O O Si O O O O Si O O O O Si Si O O Si Si O O Si O O O O O Si Si Si Si O O O Si O O O Si O O Hf O O Hf O Hf O O O Hf O Hf O O O O Hf O Hf Hf Hf Hf O O O O O O Hf O O O Hf O Hf O O O O Hf O O Hf Hf O O O Hf O O Hf O Hf O O O Hf Hf O O O Hf Hf O O O O Hf O O Al O O W O W O O O O O O O O O O O Al Al O O O W W Al O", "tags": "10111001101101000101001001100010000101111001000010001111001111100101010121112212222122111221211121121122211112112222121221122112211122122111222111111111111111111111111111", "positions_angstrom": [[7.685, 2.485, 10.015], [5.072, 6.774, 6.613], [5.507, 4.003, 10.051], [7.716, 4.476, 11.639], [1.869, 6.15, 12.704], [7.881, 7.636, 6.276], [1.552, 8.604, 6.619], [4.682, 2.585, 14.482], [4.454, 5.2, 9.799], [4.148, 9.952, 6.451], [0.181, 1.743, 12.611], [5.501, 8.938, 10.832], [2.979, 3.093, 6.521], [5.144, 4.803, 13.124], [3.766, 5.393, 8.343], [9.77, 1.144, 8.708], [4.413, 2.364, 6.752], [4.703, 0.991, 19.799], [8.202, 1.289, 9.112], [3.211, 5.222, 10.833], [1.189, 4.68, 8.102], [5.832, 3.13, 6.444], [3.805, 10.158, 12.638], [2.469, 7.542, 7.483], [9.342, 5.638, 5.555], [2.303, 6.54, 11.132], [3.158, 1.0, 11.929], [9.357, 4.074, 6.002], [6.7, 7.83, 8.468], [0.802, 9.751, 7.482], [1.143, 6.616, 10.018], [0.252, 5.694, 8.963], [4.373, 0.968, 5.904], [9.897, 6.681, 7.963], [2.63, 5.498, 6.02], [9.134, 8.759, 11.978], [3.447, 0.871, 8.905], [9.517, 0.822, 11.942], [0.264, 9.852, 10.073], [6.109, 2.531, 12.158], [7.592, 7.206, 10.745], [7.42, 2.819, 6.724], [1.883, 1.278, 8.722], [5.215, 6.553, 10.121], [0.444, 3.66, 5.914], [4.423, 2.023, 8.34], [1.805, 4.212, 6.646], [0.62, 0.262, 8.722], [0.187, 1.5, 14.216], [3.784, 10.035, 8.044], [9.432, 7.019, 6.423], [6.34, 7.835, 6.89], [3.57, 0.104, 18.944], [9.82, 4.84, 9.909], [6.256, 7.743, 10.015], [3.004, 7.997, 11.218], [8.34, 2.939, 5.316], [7.462, 1.465, 7.657], [1.828, 6.14, 16.622], [3.712, 0.698, 10.447], [4.894, 3.219, 12.972], [8.398, 7.32, 12.105], [4.284, 8.729, 11.953], [3.541, 6.37, 7.068], [8.438, 3.956, 7.4], [8.095, 10.376, 9.989], [2.795, 9.296, 5.746], [6.762, 3.414, 10.949], [5.598, 9.187, 6.326], [10.404, 3.285, 12.269], [0.24, 7.899, 5.879], [9.393, 10.038, 10.974], [7.799, 3.069, 22.666], [8.994, 6.992, 15.795], [1.546, 4.482, 17.671], [4.79, 7.708, 13.075], [7.799, 10.07, 22.667], [3.96, 1.315, 23.163], [8.788, 9.809, 18.824], [1.295, 6.564, 24.258], [7.843, 1.317, 24.623], [10.327, 6.566, 22.864], [10.326, 3.066, 22.866], [10.218, 0.794, 15.955], [2.59, 4.815, 24.634], [1.296, 3.064, 24.259], [5.003, 2.453, 19.242], [3.88, 8.384, 21.042], [1.11, 0.392, 19.674], [7.842, 4.816, 24.621], [6.55, 3.064, 24.253], [10.049, 4.26, 17.064], [9.213, 4.815, 23.151], [2.466, 9.802, 20.66], [5.549, 4.179, 18.564], [7.687, 9.775, 20.539], [0.149, 1.315, 24.679], [1.93, 2.992, 19.268], [9.005, 0.904, 20.83], [5.403, 1.314, 24.684], [3.974, 8.708, 16.113], [6.054, 0.192, 19.998], [1.296, 10.064, 24.259], [0.148, 4.816, 24.68], [2.549, 6.568, 22.677], [8.006, 4.634, 15.068], [1.906, 4.12, 20.818], [8.979, 8.139, 21.046], [2.068, 1.231, 17.967], [10.325, 10.064, 22.868], [9.437, 5.288, 20.942], [3.628, 4.348, 17.633], [5.074, 10.064, 22.871], [6.549, 6.563, 24.252], [2.59, 1.318, 24.636], [5.402, 8.313, 24.684], [4.671, 6.883, 20.024], [9.213, 1.315, 23.151], [1.213, 8.317, 20.67], [2.548, 3.069, 22.676], [7.8, 6.568, 22.666], [7.727, 6.308, 20.563], [5.664, 3.626, 16.55], [2.59, 8.317, 24.633], [3.962, 8.314, 23.162], [6.399, 7.899, 20.327], [10.474, 7.089, 19.864], [5.402, 4.814, 24.684], [7.842, 8.316, 24.621], [3.91, 1.543, 16.826], [2.054, 8.23, 16.857], [8.834, 8.238, 17.237], [0.148, 8.313, 24.681], [5.074, 3.064, 22.871], [8.648, 6.836, 18.827], [6.55, 10.063, 24.253], [9.213, 8.314, 23.151], [7.453, 6.94, 13.445], [10.407, 1.523, 17.874], [8.493, 2.076, 16.116], [5.074, 6.564, 22.87], [3.96, 4.814, 23.163], [2.548, 10.071, 22.677], [5.519, 6.246, 18.144], [5.713, 6.382, 13.639], [1.559, 1.07, 12.041], [3.602, 5.013, 20.816], [1.768, 5.944, 14.522], [9.496, 6.149, 12.528], [8.417, 3.766, 16.587], [7.558, 3.979, 18.161], [3.748, 1.119, 21.111], [6.084, 5.212, 20.296], [3.615, 7.667, 18.291], [1.501, 10.256, 16.681], [5.478, 6.511, 15.442], [3.573, 2.53, 12.322], [9.216, 9.71, 15.955], [1.219, 5.483, 19.47], [1.771, 7.746, 14.857], [0.147, 5.293, 14.609], [9.894, 0.62, 19.333], [9.451, 4.539, 11.542], [6.663, 8.517, 17.115], [0.352, 7.986, 18.01], [1.904, 2.82, 16.542], [3.96, 3.131, 16.064], [5.184, 7.591, 16.84], [8.906, 6.042, 14.358], [2.965, 4.601, 14.91]]}, "structure_after_r2SCAN": {"cell_angstrom": [10.5, 10.5, 30.0], "elements": "O O O O O O Si O Si Si Si O O O O O Si Si Si O O O O O O Si Si Si O O O Si O O O O Si O O O O Si O O O O Si Si O O Si Si O O Si O O O O O Si Si Si Si O O O Si O O O Si O O Hf O O Hf O Hf O O O Hf O Hf O O O O Hf O Hf Hf Hf Hf O O O O O O Hf O O O Hf O Hf O O O O Hf O O Hf Hf O O O Hf O O Hf O Hf O O O Hf Hf O O O Hf Hf O O O O Hf O O Al O O W O W O O O O O O O O O O O Al Al O O O W W Al O", "tags": "10111001101101000101001001100010000101111001000010001111001111100101010121112212222122111221211121121122211112112222121221122112211122122111222111111111111111111111111111", "positions_angstrom": [[7.682, 2.491, 10.01], [5.072, 6.774, 6.613], [5.486, 3.993, 10.066], [7.712, 4.523, 11.604], [1.897, 6.243, 12.714], [7.881, 7.636, 6.276], [1.552, 8.604, 6.619], [4.689, 2.635, 14.495], [4.455, 5.21, 9.802], [4.148, 9.952, 6.451], [0.204, 1.798, 12.623], [5.496, 8.953, 10.825], [2.979, 3.093, 6.521], [5.18, 4.846, 13.156], [3.766, 5.393, 8.343], [9.77, 1.144, 8.708], [4.413, 2.364, 6.752], [4.827, 1.1, 19.837], [8.202, 1.289, 9.112], [3.216, 5.255, 10.843], [1.189, 4.68, 8.102], [5.832, 3.13, 6.444], [3.799, 10.184, 12.633], [2.469, 7.542, 7.483], [9.342, 5.638, 5.555], [2.308, 6.576, 11.123], [3.179, 1.039, 11.925], [9.357, 4.074, 6.002], [6.7, 7.83, 8.468], [0.802, 9.751, 7.482], [1.144, 6.626, 10.015], [0.252, 5.694, 8.963], [4.373, 0.968, 5.904], [9.897, 6.681, 7.963], [2.63, 5.498, 6.02], [9.159, 8.804, 12.006], [3.447, 0.871, 8.905], [9.549, 0.864, 11.954], [0.274, 9.867, 10.083], [6.156, 2.575, 12.189], [7.605, 7.271, 10.756], [7.42, 2.819, 6.724], [1.883, 1.278, 8.722], [5.245, 6.544, 10.133], [0.444, 3.66, 5.914], [4.423, 2.023, 8.34], [1.805, 4.212, 6.646], [0.62, 0.262, 8.722], [0.248, 1.558, 14.228], [3.784, 10.035, 8.044], [9.432, 7.019, 6.423], [6.34, 7.835, 6.89], [3.682, 0.219, 18.996], [9.825, 4.85, 9.919], [6.258, 7.757, 10.016], [3.009, 8.034, 11.182], [8.34, 2.939, 5.316], [7.462, 1.465, 7.657], [1.914, 6.258, 16.634], [3.722, 0.716, 10.445], [4.929, 3.263, 12.984], [8.405, 7.378, 12.116], [4.278, 8.758, 11.944], [3.541, 6.37, 7.068], [8.438, 3.956, 7.4], [8.105, 10.392, 10.014], [2.795, 9.296, 5.746], [6.769, 3.433, 10.94], [5.598, 9.187, 6.326], [10.394, 3.338, 12.302], [0.24, 7.899, 5.879], [9.413, 10.076, 10.993], [7.916, 3.174, 22.711], [8.991, 7.093, 15.818], [1.662, 4.618, 17.716], [4.774, 7.731, 13.069], [7.915, 10.175, 22.711], [4.077, 1.42, 23.208], [8.893, 9.918, 18.877], [1.412, 6.669, 24.303], [7.959, 1.422, 24.668], [10.444, 6.671, 22.909], [10.443, 3.171, 22.911], [10.326, 0.887, 15.996], [2.706, 4.92, 24.679], [1.412, 3.169, 24.304], [5.14, 2.551, 19.258], [3.987, 8.487, 21.085], [1.214, 0.497, 19.728], [7.959, 4.921, 24.666], [6.666, 3.168, 24.298], [10.154, 4.396, 17.103], [9.329, 4.92, 23.195], [2.588, 9.915, 20.704], [5.637, 4.29, 18.574], [7.804, 9.875, 20.588], [0.266, 1.419, 24.724], [2.038, 3.108, 19.328], [9.126, 1.011, 20.884], [5.52, 1.418, 24.729], [4.059, 8.828, 16.137], [6.171, 0.292, 20.048], [1.412, 10.168, 24.304], [0.265, 4.92, 24.725], [2.666, 6.673, 22.722], [8.085, 4.705, 15.081], [1.998, 4.238, 20.867], [9.1, 8.237, 21.088], [2.166, 1.352, 18.029], [10.442, 10.169, 22.912], [9.541, 5.378, 20.993], [3.712, 4.462, 17.684], [5.19, 10.169, 22.916], [6.666, 6.668, 24.297], [2.707, 1.423, 24.68], [5.519, 8.418, 24.729], [4.783, 6.997, 20.061], [9.329, 1.42, 23.196], [1.327, 8.433, 20.682], [2.664, 3.174, 22.72], [7.917, 6.673, 22.71], [7.842, 6.407, 20.606], [5.714, 3.753, 16.544], [2.707, 8.422, 24.677], [4.079, 8.419, 23.206], [6.509, 8.006, 20.382], [10.584, 7.218, 19.872], [5.519, 4.919, 24.728], [7.958, 8.421, 24.665], [4.004, 1.659, 16.887], [2.135, 8.357, 16.861], [8.899, 8.338, 17.264], [0.265, 8.418, 24.726], [5.19, 3.169, 22.916], [8.736, 6.957, 18.871], [6.666, 10.168, 24.298], [9.33, 8.419, 23.195], [7.462, 7.01, 13.457], [10.512, 1.631, 17.924], [8.616, 2.179, 16.167], [5.191, 6.668, 22.914], [4.077, 4.919, 23.207], [2.664, 10.175, 22.721], [5.581, 6.358, 18.164], [5.728, 6.439, 13.657], [1.583, 1.15, 12.036], [3.694, 5.131, 20.855], [1.827, 6.069, 14.539], [9.488, 6.191, 12.536], [8.54, 3.875, 16.609], [7.636, 4.109, 18.152], [3.885, 1.237, 21.157], [6.184, 5.332, 20.304], [3.696, 7.79, 18.312], [1.605, 10.38, 16.726], [5.533, 6.62, 15.461], [3.625, 2.56, 12.316], [9.332, 9.808, 16.003], [1.311, 5.596, 19.511], [1.826, 7.874, 14.872], [0.196, 5.447, 14.641], [10.0, 0.734, 19.379], [9.444, 4.577, 11.551], [6.741, 8.632, 17.141], [0.433, 8.09, 18.014], [1.983, 2.936, 16.6], [4.026, 3.23, 16.082], [5.26, 7.705, 16.863], [8.936, 6.135, 14.382], [3.014, 4.712, 14.943]]}, "run_times": ["melt and quench of 2 cells with the learned potential PET-MAD, 64 runs (170 atoms): 2,884 to 5,459 s each on 4 vCPUs (AMD EPYC).", "r²SCAN relaxation, 127 runs (170 atoms): 126 to 1,342 s each on 16 vCPUs (AMD EPYC, Intel Xeon).", "HSE06 single point, 4 runs (170 atoms): 478 to 1,537 s each on 16 vCPUs (AMD EPYC, Intel Xeon)."]}